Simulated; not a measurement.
{"formula": "Rb2Hf3OF12", "space_group": "R-3m", "property": "band gap under pressure", "method": {"name": "r²SCAN, from cells of slightly less and more volume with the shape and atoms relaxed, at 0 K", "program": "dft", "known_error": "In our tests of r²SCAN on nine mostly stiff crystals without moments, the gap's dE/d ln V was on average 1.0 eV from the measured one and its dE/dP 7 meV per GPa, though a soft crystal's error per GPa can be many times that."}, "notes": ["The slopes leave out spin–orbit coupling, which can change them.", "The remaining notes are on the crystal's structure and ground state.", "The gap of a halide in r²SCAN is typically 25 to 35% too narrow, by our tests."], "structure": {"cell": {"a": 7.692, "c": 29.828}, "sites": [["Rb", "3a", 0, 0, 0], ["Rb", "3b", 0, 0, 0.5], ["Rb", "6c", 0, 0, 0.1376], ["Hf", "18h", 0.151, 0.849, 0.2734], ["O", "6c", 0, 0, 0.2878], ["F", "18f", 0.3515, 0, 0], ["F", "18h", 0.1119, 0.8881, 0.5951], ["F", "18h", 0.1442, 0.8558, 0.2071], ["F", "18h", 0.1635, 0.8365, 0.9261]], "relaxed_in": "r²SCAN", "starting_structure": "a measured one from the Crystallography Open Database"}, "values": {"gap_slope_with_pressure_meV_per_GPa": 42.4, "gap_slope_with_log_volume_eV": -2.51, "least_direct_gap_slope_with_log_volume_eV": -2.57, "hydrostatic_bulk_modulus_GPa": 59.2}, "ground_state": {"method": "r²SCAN", "program": "dft", "energy_above_hull_meV_per_atom": 0, "band_gap_eV": 7.03, "band_gap_with_spin_orbit_eV": 6.99, "magnetic_order": "none"}, "notes_on_the_results": {"notes": ["With 2% less and more volume (steps of 0.02 in ln V), and the shape and atoms relaxed, the pressure changes by +1.26 and −1.11 GPa, which is a bulk modulus of 59.2 GPa. Each 1% of volume changes a by 0.18% and c by 0.64%.", "The r²SCAN gap changes by +50 meV when squeezed and by −50 meV when stretched, so dE/d ln V is −2.51 eV and dE/dP is 42.4 meV per GPa.", "The least direct gap changes by +51 meV when squeezed and by −52 meV when stretched, so its dE/d ln V is −2.57 eV and its dE/dP is 43.5 meV per GPa."]}, "run_times": {"this_property": ["r²SCAN relaxation in a fixed cell, 5 runs (36 atoms, 108 k-points): from 29 s (5 steps) to 40 s (3 steps) on 16 vCPUs, summing to 2.8 min.", "r²SCAN single point with band energies, 3 runs (36 atoms, 25 k-points, bands at 29 k-points): 23 to 30 s each on 16 vCPUs (Intel Xeon), summing to 79 s.", "Together these used 66 vCPU-minutes."]}}